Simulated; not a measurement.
{"formula": "Tl2Pb3Br8", "space_group": "C2/m", "property": "Bader charges", "method": {"name": "r²SCAN+rVV10, with Bader's analysis of the density", "program": "our DFT code", "known_error": "In our tests on over 100 crystals, our DFT code's and VASP's mean charges of an element differed by 0.01 e in the median, and by about 0.3 e at most, in perchlorates, where our DFT code's match a calculation with all the electrons."}, "notes": ["A Bader charge is not an oxidation state: in a salt it's usually smaller, and in an alloy it also counts how the atoms share the space.", "Our own script averages the atoms' charges, and gives any maximum of the density on a bond between two like atoms of a non-metal or metalloid to those atoms.", "The values leave out spin–orbit coupling.", "The remaining notes are on the crystal's structure and ground state.", "Without spin–orbit coupling, the gap in r²SCAN+rVV10 of a halide of Tl or Pb is typically about 10% too narrow.", "With spin–orbit coupling a gap in r²SCAN+rVV10 is usually too narrow, so it needn't be nearer the real one than the gap without."], "values": {"mean_charges_e": {"Tl": 0.72, "Pb": 1.19, "Br": -0.63}, "mean_basin_volumes_Å3": {"Tl": 33.6, "Pb": 25.3, "Br": 41.0}}, "structure": {"cell": {"a": 16.025, "b": 8.699, "c": 7.602, "beta": 108.37}, "sites": [["Tl", "4i", 0.2626, 0, 0.8338], ["Pb", "2a", 0, 0, 0], ["Pb", "4h", 0, 0.2594, 0.5], ["Br", "4i", 0.1146, 0, 0.4033], ["Br", "4i", 0.3807, 0, 0.5533], ["Br", "8j", 0.1125, 0.2423, 0.9024]], "relaxed_in": "r²SCAN+rVV10", "starting_structure": "a calculated one from the Open Quantum Materials Database"}, "ground_state": {"method": "r²SCAN+rVV10", "program": "our DFT code", "energy_above_hull_meV_per_atom": 69, "magnetic_order": "none"}, "notes_on_the_results": {"notes": ["The basins leave out 6% of the cell, where the density is under 0.001 electrons per bohr³."]}, "run_times": {"this_property": ["Our DFT code, r²SCAN+rVV10 single point with Bader charges (13 atoms, 84 k-points): 11 s on 16 vCPUs (AMD EPYC)."]}}